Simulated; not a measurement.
{"formula": "Ag2CdSiTeSe3", "space_group": "Cm", "property": "Raman spectrum", "method": {"name": "harmonic modes at Γ, from force constants by displacements in r²SCAN+rVV10, and Born charges and Raman tensors by perturbation theory in r²SCAN, with Placzek's formula for a powder's areas at 532 nm and 300 K, off resonance", "program": "The DFT code, with our own scripts for the modes, their symmetries and their areas", "known_error": "In our tests on 40 insulators, half of 110 measured Raman lines were met within 1.4%, and nine in ten within 7%; the line of largest area was the one that is measured strongest in 8 of 10 crystals (whose spectra we took from memory), and no efficiency was set against a measured one."}, "notes": ["Strongest means of largest area. Widths aren't calculated, and a narrow line may stand taller.", "Only a few kinds of bond are examined in naming a mode's motion, so it may also stretch others.", "Stability away from Γ wasn't calculated.", "The values leave out spin–orbit coupling.", "The remaining notes are on the crystal's structure and ground state.", "r²SCAN+rVV10 puts Cu's and Ag's filled d levels too high, so such a compound's gap is typically 0.6 to 1.1 eV too narrow, and can close."], "caution": "Some of these results are doubtful; see the notes after them.", "structure": {"cell": {"a": 8.453, "b": 8.272, "c": 7.328, "beta": 124.04}, "sites": [["Ag", "4b", 0, 0.2284, 0], ["Cd", "2a", 0.4725, 0, 0.4823], ["Si", "2a", 0.965, 0, 0.4795], ["Te", "2a", 0.3234, 0, 0.7419], ["Se", "2a", 0.8543, 0, 0.7006], ["Se", "4b", 0.3675, 0.2787, 0.2518]], "relaxed_in": "r²SCAN+rVV10", "starting_structure": "a calculated one from the Open Quantum Materials Database"}, "values": {"lines_allowed_by_symmetry": 21, "strongest_line_cm-1": 204, "strongest_line_percent_of_area": 44, "strongest_line_efficiency_1e-9_per_cm_per_sr": 4500, "total_efficiency_1e-9_per_cm_per_sr": 10000, "lines": [{"frequency_cm-1": 22, "symmetry": "A″", "area_percent_of_strongest": null, "kinetic_energy_and_motion": "Cd 35%, Ag 32%, Se 25%"}, {"frequency_cm-1": 27, "symmetry": "A′", "area_percent_of_strongest": null, "kinetic_energy_and_motion": "Ag 39%, Cd 27%, Te 17%"}, {"frequency_cm-1": 37, "symmetry": "A″", "area_percent_of_strongest": null, "kinetic_energy_and_motion": "Ag 73%, Se 21%"}, {"frequency_cm-1": 57, "symmetry": "A′", "area_percent_of_strongest": 3, "kinetic_energy_and_motion": "Ag 73%"}, {"frequency_cm-1": 61, "symmetry": "A″", "area_percent_of_strongest": 3, "kinetic_energy_and_motion": "Ag 76%, Se 20%"}, {"frequency_cm-1": 66, "symmetry": "A′", "area_percent_of_strongest": 16, "kinetic_energy_and_motion": "Cd 60%, Se 19%"}, {"frequency_cm-1": 115, "symmetry": "A′", "area_percent_of_strongest": 7, "kinetic_energy_and_motion": "Ag 51%, Te 35%"}, {"frequency_cm-1": 120, "symmetry": "A″", "area_percent_of_strongest": 7, "kinetic_energy_and_motion": "Ag 36%, Te 23%, Cd 20%"}, {"frequency_cm-1": 128, "symmetry": "A′", "area_percent_of_strongest": 5, "kinetic_energy_and_motion": "Ag 35%, Se 33%, Cd 24%"}, {"frequency_cm-1": 139, "symmetry": "A″", "area_percent_of_strongest": 2, "kinetic_energy_and_motion": "Se 52%, Te 36%"}, {"frequency_cm-1": 145, "symmetry": "A′", "area_percent_of_strongest": 16, "kinetic_energy_and_motion": "Te 53%, Se 23%, Cd 17%"}, {"frequency_cm-1": 152, "symmetry": "A″", "area_percent_of_strongest": 13, "kinetic_energy_and_motion": "Se 67%"}, {"frequency_cm-1": 164, "symmetry": "A′", "area_percent_of_strongest": 22, "kinetic_energy_and_motion": "Se 66%, Ag 15%"}, {"frequency_cm-1": 166, "symmetry": "A″", "area_percent_of_strongest": 6, "kinetic_energy_and_motion": "Se 75%"}, {"frequency_cm-1": 174, "symmetry": "A′", "area_percent_of_strongest": 11, "kinetic_energy_and_motion": "Se 80%"}, {"frequency_cm-1": 179, "symmetry": "A′", "area_percent_of_strongest": 4, "kinetic_energy_and_motion": "Se 72%, Cd 18%"}, {"frequency_cm-1": 184, "symmetry": "A″", "area_percent_of_strongest": 8, "kinetic_energy_and_motion": "Se 71%, Ag 24%"}, {"frequency_cm-1": 204, "symmetry": "A′", "area_percent_of_strongest": 100, "kinetic_energy_and_motion": "Se 87%"}, {"frequency_cm-1": 356, "symmetry": "A′", "area_percent_of_strongest": 1, "kinetic_energy_and_motion": "Si 86%"}, {"frequency_cm-1": 372, "symmetry": "A″", "area_percent_of_strongest": 2, "kinetic_energy_and_motion": "Si 83%, Se 17%; stretches Si–Se"}, {"frequency_cm-1": 407, "symmetry": "A′", "area_percent_of_strongest": 1, "kinetic_energy_and_motion": "Si 84%, Se 15%; stretches Si–Se"}], "optical_modes_by_where_symmetry_allows_them": {"Raman and infrared": "12A′ + 9A″"}, "mean_electronic_permittivity": 7.74}, "ground_state": {"method": "r²SCAN+rVV10", "program": "dft", "energy_above_hull_meV_per_atom": 62, "magnetic_order": "none"}, "notes_on_the_results": {"notes": ["Its lines under 50 cm⁻¹ aren't counted among the strongest, in the shares or in the efficiencies. They lie close to the laser's own line, and their areas go nearly as the inverse square of an unsure frequency. As calculated, and in percent of the strongest line above 50 cm⁻¹, those areas are 16 at 22, 5 at 27 and 14 at 37 cm⁻¹.", "In the vibration at 204 cm⁻¹, with the largest move of an atom taken as 0.1 Å, the first-order changes of length include +0.07 to +0.09 Å for Si–Se (2.28 to 2.30 Å long), +0.09 Å for Si–Te (2.52 Å long), −0.05 to −0.03 Å for Ag–Se (2.61 to 2.64 Å long, and changing most at 2.62), −0.05 to −0.01 Å for Cd–Se (2.68 to 2.70 Å long) and −0.02 Å for Ag–Te (2.77 Å long).", "For the three strongest lines above 50 cm⁻¹, the sites with at least 15% of the kinetic energy are: Se2 (60%) and Se1 (27%) in the A′ line at 204 cm⁻¹; Se2 (61%) and Ag (15%) in the A′ line at 164 cm⁻¹; Te (53%), Se2 (20%) and Cd (17%) in the A′ line at 145 cm⁻¹. An element's sites are numbered in the structure's order.", "With a least direct gap of only 0.73 eV in r²SCAN+rVV10, the Raman strengths are rough, and in our test a gap of 1.2 eV gave ZnO the wrong strongest line. They grow fast as a gap narrows, so any error in the gap shows in them, and a laser of 2.33 eV that is near the real gap, or above it, gives other strengths, by resonance.", "Polar modes are given at their transverse frequencies, with only the Raman area that is scattered within about 15 cm⁻¹ of those. Their longitudinal and oblique waves scatter at other frequencies, up to 420 cm⁻¹, and are left out of the lines, the total and the shares."]}, "run_times": {"this_property": ["r²SCAN+rVV10 finite-difference Γ-point phonons with their ground state (8 atoms, 180 k-points): 3.7 min on 16 vCPUs (AMD EPYC).", "r²SCAN DFPT permittivity and Born charges with their ground state (8 atoms, 180 k-points, further k-points of its own for the field's response): 2.5 min on 16 vCPUs (AMD EPYC).", "r²SCAN DFPT Raman tensors and χ⁽²⁾ with their ground state (8 atoms, 4×4×4 k-mesh, 294-point k-mesh for the density and further k-points of its own for the field's response): 19 min on 16 vCPUs (AMD EPYC).", "Together these used 6.7 vCPU-hours."]}}